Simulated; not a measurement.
{"property": "capture of carriers at a defect's level", "host": "β-Si₃N₄", "formula": "Si3N4", "space_group": "P6_3/m", "defect": "C on a site of Si next to an interstitial H", "symbol": "C_Si–H_i", "level": "(+1/0)", "series": ["Capture at the levels of C_Si–H_i in β-Si₃N₄", "Capture at the (+1/0) level of C_Si in β-Si₃N₄, alone and with a neighbouring defect", "Capture at the (+1/0) level of H_i in β-Si₃N₄, alone and with a neighbouring defect"], "method": "Every value is calculated by DFT, and not measured, in our plane-wave PAW DFT code. Each is under its method's name: the screened hybrid HSE06; DD-r²SCAN, which is r²SCAN with a share of 1/ε∞ = 0.248 of unscreened exact exchange; the middle-range hybrid HISS; or plain r²SCAN, whose gap is too narrow. The cell has 168 sites, on r²SCAN's lattice, with one mean-value k-point and smooth cutoffs centred on 480 eV (HSE06 and HISS) and 510 eV (DD-r²SCAN and r²SCAN). Each charge's start came from a search of many sites, shapes and spins in r²SCAN and HSE06, on an earlier build. HSE06 relaxed those starts. To find two states that a downhill path joins, one charge's structure is then given the other charge and relaxed. Each method relaxed both states at those spins, and followed each along the line through the minima, with closed shells kept unpolarised. Lower electronic states were searched for at both minima's structures, and not at the other points. The points take a looser SCF tolerance than the default, which moved a test's energy by under 0.2 meV. Where the carrier leaves its orbital on the defect, the difference of the two curves is extended as a straight line. Levels have Kumagai and Oba's correction (Phys. Rev. B 89, 195205), and count from that method's own band edges. The ions beyond the cell are added, as a second vibration that a point charge displaces, to the relaxation energies, Huang–Rhys factors, light, barriers and cross-sections. Cross-sections follow Alkauskas, Yan and Van de Walle (Phys. Rev. B 90, 075202), on each method's anharmonic curves. All take HSE06's electron–phonon coupling with the bands within 26 meV of the edge, uncorrected for the cell's charge, and a point charge's Sommerfeld factor at HSE06's harmonic mean mass. That analysis is by our own code. There is no spin–orbit coupling, dispersion term, vibrational entropy or narrowing of the gap by vibrations.", "lab_check": {"result": "This kind missed most of the marks that were set before it was compared with measurements. Only its levels passed. The figures are HSE06's, mostly for Si, Ge and GaN, and no gate oxide or silicon nitride was checked.", "levels": "Passed in HSE06 and DD-r²SCAN, and missed in the other two. 55 of 57 were found, and missed by 0.13 eV on average (10% of the gap), and by up to 0.67. DD-r²SCAN's missed by 0.13, HISS's by 0.18 and r²SCAN's by 0.28. Differences within a host missed by 0.14 eV, which is 90% of their mean size, though those over 0.2 eV had the right sign in 93% of pairs. The only three in oxides (Ga₂O₃ and ZnO) were all about 0.4 eV too shallow (34 to 71% of their depth). HSE06's gaps of GaN and AlN are 8% too narrow, and the other hybrids' 5 to 16% too wide. Oxides' gaps may be further off.", "relaxation_energies": "Missed. 20 were too large by 0.17 eV on average (53% of the measured mean), as an offset and not a factor, and the other hybrids' were larger still. In GaN about 0.07 eV of that comes from how the measured ones are defined. Changes within a host were good to 28%, and those over 0.1 eV had the right sign in 96% of pairs. Ten phonon energies were 37% too low, largely as they leave out the ions beyond the cell.", "light": "Missed. All 16 energies were too low, by 0.45 eV on average (17%; DD-r²SCAN's missed by 12% and HISS's by 11%) and by up to 1.3 in ZnO, though changes over 0.2 eV within a host all had the right sign. Ten widths in GaN were within 11% on average, but their order was unreliable.", "cross_sections": "Missed badly. 30 of 44 got a value. The 16 that release under three times their relaxation energy were off by a median factor of 10, and by up to 10⁵. The other 14 were off by a median factor of about 6,000, and by up to 10¹⁰ or more, nearly all too low, as were all 7 at attractive centres.", "barriers": "Missed. The cross-sections' own had a value for only 11, which missed by 0.02 eV on average, or as much as their size. Of the 16 classical barriers on the curves, 8 were under 0.1 eV, and the rest were 0.12 to 2.3 eV. So a high barrier or a small cross-section here doesn't show that the real capture is slow."}, "known_error": "A random sample, of 69 levels of 25 defects, was repeated in HSE06 in a cell about twice as large, at one k-point. In gaps over 2 eV the levels moved by 0.3% of the gap on average, the relaxation energies by 1.5% of their mean and the barriers by 5% of theirs. In narrower gaps those were 1.3%, 7% and 27%, the last mostly in a few cases. Cross-sections typically moved under twofold, but at worst by over 10⁵ (in Ge). By the later, fuller set of those repeats, about one in nine distances between the minima, and one in seven Huang–Rhys factors, moved by 10% or more. Searching 26 crossings in all coordinates changed their barriers by about 20% of their mean, and lowered 5 by over 0.1 eV. In a small cell, VASP's HSE06 repeated 172 sums of the two relaxation energies to 0.3% of their mean in the wider gaps, and to 0.5% in the narrower. In one more it ended in another electronic state, and was 55% higher. A barrier that rests on an extended curve is rough. Searching 61 defects again, with three times the random moves, found a lower state at 7 of their 183 stable charges (4%).", "definitions": "Q is the mass-weighted distance along the straight line from the higher charge's minimum (x = 0) to the lower's (x = 1). A charge's relaxation energy is its energy at the other's structure above its own minimum. Its phonon energy is from the cell's curvature along Q about that minimum, and its Huang–Rhys factor counts the phonons in its relaxation. A barrier on the curves is the least classical energy at which the two states meet, with the carrier at its band's edge. Tunnelling or a crossing off the line can make a real activation energy far lower, and a repulsive centre's field adds to it. Marcus's is (released − λ)²/4λ, for the mean relaxation energy λ, where the two are within twofold. A capture is inverted if it releases more than the final charge's relaxation energy. Light's energies are vertical ones, between the level and that band's edge. They're given where they lie in the gap and both charges keep the carrier on the defect, and don't show that it glows. A width is at half height, for a Gaussian. It takes one vibration along the line for all those in the cell, and so is narrower than they would give wherever soft and stiff ones both take part. A cross-section is for direct capture by many phonons alone, into one final structure, and is the coefficient over √(3kT/m), with the density-of-states mass. It leaves out capture through excited or hydrogen-like states, other vibrations, Auger capture and light, so a real one can be far larger. The carrier is taken to be in its band, though many oxides trap holes by themselves. A host's atom between the sites, with an empty site beside it, has sometimes just swung aside by about 1 Å, with its bonds whole. A small v is a vacancy.", "notes_with_values_in_HSE06_unless_they_name_another_method": ["Some of these results are doubtful; see the notes after them."], "band_gap_eV": {"HSE06": 5.77, "DD-r²SCAN": 6.95, "HISS": 6.62, "r²SCAN": 4.99}, "level_above_valence_band_eV": {"HSE06": 2.96, "DD-r²SCAN": 3.38, "HISS": 3.37, "r²SCAN": 2.29}, "distance_between_the_minima_u½Å": {"HSE06": 1.38, "DD-r²SCAN": 1.35, "HISS": 1.29, "r²SCAN": 1.4}, "longest_move_of_an_atom_Å": {"HSE06": 0.86, "DD-r²SCAN": 0.79, "HISS": 0.77, "r²SCAN": 0.84}, "part_of_each_relaxation_energy_from_ions_beyond_the_cell_eV": 0.21, "states": [{"charge": 1, "net_spin_μB": 0, "structure_in_HSE06": "One C lies 0.72 Å from a 4-fold site of Si, with 3 N at 1.37 to 1.41 Å. One H lies between the sites, with 1 N at 1.00 Å. Those two atoms are 2.17 Å apart.", "relaxation_energy_eV": {"HSE06": 1.2, "DD-r²SCAN": 1.33, "HISS": 1.3, "r²SCAN": 1.2}, "phonon_energy_meV": {"HSE06": 125, "DD-r²SCAN": 120, "HISS": 121, "r²SCAN": 119}, "Huang_Rhys_factor": {"HSE06": 9.5, "DD-r²SCAN": 11.0, "HISS": 11.0, "r²SCAN": 10.0}}, {"charge": 0, "net_spin_μB": 1, "structure_in_HSE06": "One C lies 0.92 Å from a 4-fold site of Si, with 3 N at 1.43 to 1.47 Å and 1 H at 1.88 Å. One H lies between the sites, with 1 N at 1.00 Å. Those two atoms are 1.88 Å apart.", "relaxation_energy_eV": {"HSE06": 1.0, "DD-r²SCAN": 1.07, "HISS": 1.08, "r²SCAN": 0.98}, "phonon_energy_meV": {"HSE06": 128, "DD-r²SCAN": 121, "HISS": 121, "r²SCAN": 122}, "Huang_Rhys_factor": {"HSE06": 7.7, "DD-r²SCAN": 8.8, "HISS": 8.8, "r²SCAN": 7.9}}], "electron_capture": {"reaction": "C_Si–H_i(+1) + e⁻ → C_Si–H_i(0)", "centre": "attractive", "energy_released_eV": {"HSE06": 2.81, "DD-r²SCAN": 3.57, "HISS": 3.26, "r²SCAN": 2.7}, "barrier_on_the_curves_eV": {"HSE06": "not found, as too few points count", "DD-r²SCAN": "over 2.5", "HISS": "over 2.5"}, "Marcus's_barrier_eV": {"HSE06": 0.67, "DD-r²SCAN": 1.17, "HISS": 0.9, "r²SCAN": 0.59}, "emitted_light_eV": {"HSE06": 1.81, "DD-r²SCAN": 2.5, "HISS": 2.18, "r²SCAN": 1.72}, "its_width_at_0_K_eV": {"HSE06": 0.49, "DD-r²SCAN": 0.53, "HISS": 0.54, "r²SCAN": 0.49}, "absorbed_light_that_frees_the_carrier_eV": {"HSE06": 4.01, "DD-r²SCAN": 4.9, "HISS": 4.55, "r²SCAN": 3.9}, "doubts_on_the_cross_section": "An attractive centre often captures much faster through its hydrogen-like states.", "direct_multiphonon_cross_section_at_300_K_cm²": {"DD-r²SCAN": "under 1e-24", "HISS": 3e-23, "r²SCAN": 7.1e-21}, "in_HSE06": {"coupling_eV_per_u½Å": 0.038, "coupling_taken_at": "C_Si–H_i(0)", "Sommerfeld_factor_at_300_K": 14.0}}, "hole_capture": {"reaction": "C_Si–H_i(0) + h⁺ → C_Si–H_i(+1)", "centre": "neutral", "energy_released_eV": {"HSE06": 2.96, "DD-r²SCAN": 3.38, "HISS": 3.37, "r²SCAN": 2.29}, "Marcus's_barrier_eV": {"HSE06": 0.79, "DD-r²SCAN": 0.99, "HISS": 1.0, "r²SCAN": 0.33}, "emitted_light_eV": {"HSE06": 1.76, "DD-r²SCAN": 2.05, "HISS": 2.07, "r²SCAN": 1.09}, "its_width_at_0_K_eV": {"HSE06": 0.59, "DD-r²SCAN": 0.65, "HISS": 0.65, "r²SCAN": 0.59}, "absorbed_light_that_frees_the_carrier_eV": {"HSE06": 3.96, "DD-r²SCAN": 4.45, "HISS": 4.45, "r²SCAN": 3.27}, "direct_multiphonon_cross_section_at_300_K_cm²": {"HSE06": 2.4e-21, "DD-r²SCAN": 3e-22, "HISS": 2.6e-22, "r²SCAN": 2.4e-18}, "its_range_among_the_hybrids_in_decades": 1.0, "in_HSE06": {"coupling_eV_per_u½Å": 0.016, "coupling_taken_at": "C_Si–H_i(+1)", "Sommerfeld_factor_at_300_K": 1.0, "coefficient_at_300_K_cm³_per_s": 2.8e-14, "cross_section_cm²": {"150 K": 3.2e-21, "450 K": 2.6e-21}, "its_activation_energy_near_300_K_eV": 0.0}}, "agreement_between_methods": {"the_level_lies": {"in the gap's upper half": "HSE06 and HISS", "in the gap's lower half": "DD-r²SCAN and r²SCAN"}, "the_lower_barrier_on_the_curves_is": {"the hole's": "DD-r²SCAN, HISS and r²SCAN"}, "the_electron's_capture_is": {"inverted": "HSE06, DD-r²SCAN, HISS and r²SCAN"}, "the_hole's_capture_is": {"inverted": "HSE06, DD-r²SCAN, HISS and r²SCAN"}, "range_of_λ_among_the_hybrids_as_percent_of_its_mean": 9}, "atoms_in_HSE06": {"orbital_that_takes_the_carrier": "By Löwdin's projections at x = 0.5 and one k-point, which can make like atoms differ, it has 51% on C1 (mostly p), 10% on N2 (mostly p), 8% on N3 (mostly p) and 8% on N4 (mostly p), and 1% on the half of the atoms that is furthest from the defect.", "bonds_and_near_distances_that_change_most_Å_from_+1_to_0": ["N3–C1 1.393 → 1.471", "Si3–N4 1.864 → 1.796", "N2–C1 1.366 → 1.434", "N4–C1 1.407 → 1.471", "Si5–N3 1.854 → 1.796", "N2–Si4 1.823 → 1.771"], "columns": "atom | place at x = 0, in Å from the defect's middle | move to x = 1, in Å | moments at x = 0 and 1, in μB | Bader charges likewise", "nearest_atoms": ["C1 | -0.04 -1.01 -0.40 | 0.00 -0.20 0.01 | 0.00 0.51 | 1.43 0.96", "H1 | 0.04 1.01 0.40 | -0.07 -0.33 -0.79 | 0.00 0.01 | 0.39 0.42", "N1 | 0.14 1.62 -0.38 | 0.00 0.03 -0.01 | 0.00 0.00 | -2.00 -2.02", "N2 | 1.32 -1.09 -0.40 | 0.06 0.03 0.00 | 0.00 0.10 | -1.84 -1.91", "N3 | -0.73 -0.98 -1.62 | -0.03 0.00 -0.05 | 0.00 0.08 | -1.80 -1.89", "N4 | -0.73 -0.97 0.82 | -0.03 0.00 0.05 | 0.00 0.08 | -1.80 -1.89", "N5 | 0.11 1.39 2.43 | 0.01 0.02 0.03 | 0.00 0.01 | -2.37 -2.38", "Si1 | -1.29 2.54 -0.41 | 0.00 0.01 0.01 | 0.00 0.00 | 3.20 3.20", "Si2 | 1.75 2.19 -0.41 | 0.00 -0.02 0.01 | 0.00 0.00 | 3.20 3.20", "Si3 | -0.04 -0.33 2.44 | -0.01 0.02 -0.05 | 0.00 0.03 | 3.17 3.17", "Si4 | 2.33 -1.47 -1.87 | -0.01 0.00 0.03 | 0.00 0.02 | 3.18 3.18", "Si5 | -0.04 -0.30 -3.20 | -0.02 -0.01 0.02 | 0.00 0.03 | 3.17 3.17"]}, "curves_in_HSE06": {"columns": "x | Q in u½Å | the cell's energy in eV above its own minimum, of C_Si–H_i(+1) | of C_Si–H_i(0). Brackets mark a point that the curve leaves out, as one charge's electrons are changing their state there or before it, and a dash one that wasn't obtained.", "points": ["-0.63 | -0.86 | 1.304 | 2.787", "-0.39 | -0.53 | 0.578 | 1.837", "-0.21 | -0.28 | 0.169 | 1.226", "0.00 | 0.00 | 0.000 | 0.791", "0.12 | 0.17 | 0.055 | 0.664", "0.25 | 0.34 | 0.191 | 0.604", "0.38 | 0.52 | 0.356 | 0.558", "0.50 | 0.69 | 0.501 | 0.480", "0.62 | 0.86 | 0.604 | 0.351", "0.75 | 1.03 | 0.686 | 0.193", "0.88 | 1.20 | 0.796 | 0.056", "1.00 | 1.38 | 0.990 | 0.000", "1.20 | 1.66 | 1.585 | 0.181", "1.37 | 1.88 | 2.338 | 0.596", "1.57 | 2.16 | 3.517 | 1.361", "1.81 | 2.49 | 5.181 | 2.522"]}, "host_crystal": {"primitive_cell_Å": ["0.0000 0.0000 -2.9061", "3.8027 -6.5865 0.0000", "-7.6055 0.0000 0.0000"], "supercell_matrix": [[0, 2, 1], [0, 1, -1], [-4, -1, 0]], "nearest_image_Å": 13.2, "means_over_directions_in_r²SCAN": {"optical_permittivity": 4.02, "static_permittivity": 7.75, "mean_longitudinal_optical_phonon_meV": 130}, "masses_of_one_band_and_valley_in_HSE06": {"electron": {"density_of_states": 0.71, "harmonic_mean": 0.47}, "hole": {"density_of_states": 1.0, "harmonic_mean": 0.96}}}, "notes_on_the_results": {"notes_with_values_in_HSE06_unless_they_name_another_method": ["C_Si–H_i(0) is never the lowest charge (a negative U), by at least 0.08 eV: +1 and -1 are equal at 2.87 eV from the valence band's edge.", "In HSE06, DD-r²SCAN, HISS and r²SCAN an atom moves by over 0.6 Å, so one straight vibration describes the change only roughly.", "In DD-r²SCAN and HISS the bound on the electron's barrier holds only on this straight line. Two parabolas with the mean relaxation energy would cross at under half that height, so a bent path may be far lower."]}, "run_times": ["HSE06 relaxation and search for lower electronic states in our DFT code, 3 runs (169 atoms): 18 to 23 s each on one H200.", "HSE06 in our DFT code: both charges' relaxations, the points of both curves, and the searches for lower electronic states (169 atoms): 131 s on one H200.", "HSE06 relaxation of the perfect supercell, and band edges in the primitive cell, in our DFT code (168 atoms): 27 s on one H200.", "HSE06 electron–phonon couplings with the band edges in our DFT code (169 atoms): 87 s on one H200.", "DD-r²SCAN in our DFT code: both charges' relaxations, the points of both curves, and the searches for lower electronic states (169 atoms): 197 s on one H200.", "DD-r²SCAN relaxation of the perfect supercell, and band edges in the primitive cell, in our DFT code (168 atoms): 17 s on one H200.", "HISS in our DFT code: both charges' relaxations, the points of both curves, and the searches for lower electronic states (169 atoms): 199 s on one H200.", "HISS relaxation of the perfect supercell, and band edges in the primitive cell, in our DFT code (168 atoms): 37 s on one H200.", "r²SCAN in our DFT code: both charges' relaxations, the points of both curves, and the searches for lower electronic states (169 atoms): 511 s on 32 vCPUs (AMD EPYC).", "r²SCAN relaxation of the perfect supercell, and band edges in the primitive cell, in our DFT code (168 atoms): 12 s on 32 vCPUs (AMD EPYC)."]}